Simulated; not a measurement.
{"material": "amorphous Si₉₁B₉ oxynitride with 24% N", "family": "silicate glasses and oxynitrides", "design": {"base": "Si", "second": "B", "second_percent": 9, "third": null, "third_percent": 0, "fourth": null, "fourth_percent": 0, "nitrogen": 24}, "nominal_atomic_percent": {"B": 3.28, "N": 15.26, "O": 48.32, "Si": 33.14}, "method": "One cell of this glass, which learned potentials quenched from the melt and DFT then relaxed. One cell's values scatter about the glass's. Springs kept the hot anions from pairing. So fast a quench leaves more disorder than a real glass has, and the composition may really crystallise or unmix. VASP then calculated the cells in r²SCAN+rVV10 at one k-point, without spin. A cell counts as relaxed if no force is over 0.15 eV/Å. A learned potential proposes how the ions follow a strain or a field, and directions in which it slides are pinned. That can leave one cell's modulus a fifth too high. The moduli are Voigt's averages, an upper bound. Neighbours are counted within 1.32 times the cation's usual distance to its three nearest anions, and their means are over the cations. The mean bond length averages each kind of bond's median. The formation energy is from the elements' crystals and molecules, whose runs had their own cutoff and k-meshes, with no correction. The electrons' responses are plain r²SCAN's. The spectrum is of independent electrons on a finer mesh, with the empty bands raised by HSE06's shift. Tauc's line is fitted where α is 30,000 to 200,000 per cm, and no gap is given where it ends well below the cells' lowest transitions. The index is at 633 nm, from ε∞ in a finite field, with that spectrum's dispersion.", "check_against_measurements": {"summary": "Against measurements on dense films and bulk glasses of oxides and oxynitrides, this method's mean error, and its root-mean-square error in a change, were: density 1% low and 5% (45 cases); Young's modulus 18% low and 21% (29 cases); index 1% high and 3% (34 cases); dielectric constant κ 3% low and 37% (76 cases); Tauc gap 13% low and 23% (31 cases, and 1 with no value). Over amorphous materials of all sorts, they were 1% high and 2% for 50 bond lengths, and 1% high and 13% for 53 coordination numbers. No formation energy or thermal conductivity was compared.", "properties": {"density": {"bar": "met", "least_change_taken_as_resolved": "12%"}, "Young's modulus": {"bar": "missed, with an error in a change of 21% (23% among films), against a bar of 11% and 64% for predicting no change", "least_change_taken_as_resolved": "26%"}, "refractive index": {"bar": "missed, with an error in a change of 4.1% among films, against a bar of 3.5% and 19% for predicting no change", "least_change_taken_as_resolved": "7%"}, "dielectric constant κ": {"bar": "missed, with an error in a change of 37% (45% among films), against a bar of 15% and 90% for predicting no change", "least_change_taken_as_resolved": "45%"}, "Tauc gap": {"bar": "missed, with an error in a change of 23%, against a bar of 9% and 39% for predicting no change", "least_change_taken_as_resolved": "26%"}, "mean bond length": {"bar": "missed, with an error in a change of 2.7% among films, against a bar of 2% and 22% for predicting no change", "least_change_taken_as_resolved": "4%"}, "mean coordination number": {"bar": "missed, with an error in a change of 13% (15% among films), against a bar of 10% and 69% for predicting no change", "least_change_taken_as_resolved": "17%"}}}, "caution": "Some of these results are doubtful; see the notes after them.", "atoms_in_the_cell": {"B": 3, "N": 15, "O": 48, "Si": 33}, "density_g_per_cm3": 2.612, "youngs_modulus_gpa": 120.265, "mean_coordination": 3.917, "mean_bond_length_angstrom": 1.648, "formation_energy_ev_per_atom": -2.374, "static_dielectric_constant": 5.033, "refractive_index": 1.644, "tauc_gap_ev": 6.177, "bulk_modulus_gpa": 75.66, "shear_modulus_gpa": 48.687, "electronic_dielectric_constant": 2.659, "hse06_gap_between_levels_at_gamma_ev": 4.479, "failures": [], "structure_from_the_learned_potential": {"cubic_cell_side_angstrom": 10.73, "positions_angstrom": {"B": [[9.162, 3.256, 8.611], [9.46, 8.822, 0.876], [4.469, 6.086, 8.131]], "N": [[8.24, 8.146, 0.392], [10.016, 1.191, 0.871], [6.429, 2.685, 7.095], [4.596, 9.324, 6.564], [0.962, 5.807, 8.139], [7.002, 10.473, 6.885], [8.086, 3.356, 1.093], [9.231, 8.886, 8.132], [8.658, 2.228, 9.448], [2.297, 2.942, 4.368], [4.613, 1.039, 5.471], [1.681, 10.355, 1.139], [2.855, 4.813, 1.38], [9.805, 9.442, 2.176], [0.222, 3.527, 2.203]], "O": [[0.351, 5.885, 5.096], [8.271, 10.467, 9.985], [10.66, 0.217, 9.023], [2.015, 1.56, 9.836], [2.581, 5.422, 6.092], [1.67, 6.739, 10.684], [5.726, 7.205, 4.949], [5.101, 10.518, 9.081], [7.489, 8.5, 2.955], [5.722, 7.327, 1.59], [4.355, 3.619, 5.535], [4.815, 9.15, 3.479], [4.63, 4.741, 8.22], [5.178, 9.639, 0.882], [3.428, 6.783, 8.705], [8.977, 9.49, 5.09], [10.372, 8.948, 10.591], [1.323, 7.816, 6.481], [5.606, 4.576, 1.642], [0.634, 0.92, 3.241], [3.227, 7.755, 4.843], [1.027, 6.392, 2.47], [4.03, 1.075, 0.467], [3.79, 5.245, 3.673], [9.064, 2.07, 3.236], [0.848, 8.388, 4.046], [6.301, 3.566, 9.721], [5.411, 6.805, 7.471], [3.28, 7.719, 1.788], [8.373, 4.266, 8.096], [2.172, 2.31, 1.557], [7.068, 1.486, 4.725], [9.425, 7.212, 3.684], [4.491, 2.758, 3.014], [2.731, 0.648, 7.484], [2.171, 3.313, 7.959], [0.967, 4.073, 10.286], [1.347, 8.525, 8.817], [8.687, 3.263, 5.64], [2.313, 10.158, 5.346], [7.009, 5.207, 6.103], [6.642, 8.61, 8.828], [7.252, 3.934, 3.578], [6.505, 1.242, 0.195], [10.45, 3.262, 8.191], [7.665, 7.754, 6.459], [7.831, 5.943, 1.903], [4.347, 2.215, 8.69]], "Si": [[10.678, 9.309, 9.019], [1.512, 3.804, 1.038], [4.017, 2.355, 4.541], [0.241, 0.0, 1.862], [1.919, 8.61, 5.199], [6.489, 6.694, 6.272], [4.693, 8.521, 1.957], [8.032, 2.695, 4.264], [7.317, 2.58, 10.486], [6.304, 1.205, 6.121], [2.291, 6.498, 1.431], [4.207, 4.296, 2.385], [5.789, 9.655, 7.872], [8.317, 9.233, 6.606], [7.182, 4.48, 2.05], [2.441, 0.916, 0.542], [3.115, 4.479, 4.941], [1.865, 6.999, 9.107], [9.513, 2.587, 1.751], [1.257, 2.4, 3.112], [1.206, 6.196, 6.466], [4.684, 8.422, 4.951], [3.546, 10.686, 6.276], [8.961, 8.787, 3.572], [7.636, 3.869, 6.717], [5.267, 0.224, 10.672], [0.247, 6.882, 3.789], [9.491, 0.837, 9.999], [7.318, 7.469, 1.681], [8.079, 8.912, 9.534], [5.425, 3.339, 8.373], [0.971, 4.151, 8.649], [2.788, 1.911, 8.482]]}}, "structure_relaxed_by_dft": {"cubic_cell_side_angstrom": 10.719, "positions_angstrom": {"B": [[9.151, 3.255, 8.599], [9.452, 8.819, 0.885], [4.462, 6.076, 8.123]], "N": [[8.228, 8.152, 0.398], [10.008, 1.182, 0.868], [6.424, 2.686, 7.089], [4.59, 9.309, 6.559], [0.953, 5.8, 8.13], [6.993, 10.462, 6.878], [8.084, 3.355, 1.091], [9.226, 8.866, 8.124], [8.649, 2.23, 9.436], [2.306, 2.949, 4.367], [4.603, 1.038, 5.48], [1.701, 10.34, 1.168], [2.859, 4.806, 1.369], [9.794, 9.439, 2.181], [0.223, 3.521, 2.205]], "O": [[0.348, 5.871, 5.087], [8.258, 10.458, 9.948], [10.65, 0.224, 8.999], [2.013, 1.558, 9.84], [2.578, 5.427, 6.089], [1.663, 6.724, 10.669], [5.726, 7.195, 4.925], [5.098, 10.504, 9.073], [7.478, 8.501, 2.952], [5.709, 7.317, 1.59], [4.37, 3.631, 5.529], [4.802, 9.152, 3.476], [4.614, 4.732, 8.227], [5.172, 9.622, 0.874], [3.425, 6.782, 8.697], [8.973, 9.484, 5.088], [10.363, 8.959, 10.585], [1.302, 7.817, 6.465], [5.606, 4.574, 1.636], [0.637, 0.918, 3.249], [3.221, 7.741, 4.842], [1.018, 6.366, 2.459], [4.035, 1.079, 0.474], [3.785, 5.251, 3.665], [9.054, 2.056, 3.229], [0.849, 8.373, 4.02], [6.293, 3.565, 9.717], [5.399, 6.785, 7.442], [3.268, 7.711, 1.79], [8.369, 4.273, 8.083], [2.175, 2.312, 1.57], [7.045, 1.486, 4.711], [9.406, 7.204, 3.684], [4.5, 2.756, 3.013], [2.713, 0.637, 7.483], [2.17, 3.306, 7.947], [0.963, 4.064, 10.277], [1.349, 8.519, 8.808], [8.684, 3.24, 5.636], [2.313, 10.148, 5.33], [7.023, 5.206, 6.081], [6.633, 8.592, 8.819], [7.256, 3.933, 3.573], [6.506, 1.238, 0.206], [10.44, 3.255, 8.173], [7.646, 7.758, 6.456], [7.829, 5.942, 1.903], [4.34, 2.203, 8.682]], "Si": [[10.668, 9.304, 9.009], [1.507, 3.805, 1.041], [4.026, 2.357, 4.545], [0.251, 10.716, 1.867], [1.912, 8.603, 5.181], [6.485, 6.685, 6.251], [4.68, 8.517, 1.957], [8.024, 2.683, 4.257], [7.312, 2.578, 10.477], [6.297, 1.204, 6.118], [2.288, 6.489, 1.426], [4.207, 4.293, 2.379], [5.78, 9.637, 7.862], [8.312, 9.231, 6.607], [7.182, 4.478, 2.045], [2.447, 0.917, 0.56], [3.117, 4.482, 4.939], [1.86, 6.99, 9.093], [9.508, 2.581, 1.748], [1.252, 2.4, 3.127], [1.195, 6.194, 6.46], [4.68, 8.413, 4.947], [3.536, 10.67, 6.276], [8.952, 8.786, 3.572], [7.632, 3.865, 6.706], [5.267, 0.225, 10.662], [0.24, 6.866, 3.776], [9.48, 0.837, 9.983], [7.305, 7.464, 1.682], [8.071, 8.894, 9.522], [5.415, 3.333, 8.369], [0.968, 4.142, 8.64], [2.78, 1.902, 8.479]]}}, "notes_on_the_results": {"known_limit": "Over the 6 cells of amorphous Si₉₁B₉ oxynitride with 24% N, 5 of the 20 B atoms have only two neighbours. The learned potential's fast quench often leaves such atoms, so boron's coordination here, and the properties that depend on it, needn't be a real glass's."}, "run_times": ["melt and quench on the learned potential PET-MAD-S 1.6 (with VASP's single points, to correct its pressure), 6 runs (99 to 104 atoms): 3,962 to 7,757 s each on 4 vCPUs (AMD EPYC, Intel Xeon).", "r²SCAN+rVV10 relaxation in VASP, 6 runs (99 to 104 atoms): 279 to 809 s each on 16 vCPUs (AMD EPYC).", "r²SCAN response to a field in VASP, 4 runs (99 to 104 atoms): 454 to 1,887 s each on 16 vCPUs (AMD EPYC, Intel Xeon).", "r²SCAN+rVV10 force constants in VASP, 4 runs (99 to 104 atoms): 305 to 564 s each on 16 vCPUs (AMD EPYC, Intel Xeon).", "r²SCAN+rVV10 elastic constants in VASP, 6 runs (99 to 104 atoms): 670 to 1,253 s each on 16 vCPUs (AMD EPYC, Intel Xeon).", "HSE06 levels in VASP, 4 runs (99 to 104 atoms): 136 to 186 s each on 16 vCPUs (AMD EPYC).", "r²SCAN optical spectrum in VASP, 4 runs (99 to 104 atoms): 373 to 669 s each on 16 vCPUs (AMD EPYC).", "r²SCAN response to a field in VASP (again, by damped steps, as the Born charges had missed their sum rule) (104 atoms): 899 s on 16 vCPUs (Intel Xeon)."]}